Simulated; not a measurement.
{"formula": "CsTl3Cl4", "space_group": "Cmmm", "property": "band gap", "method": {"name": "HSE06, without phonons or spin–orbit coupling, but for the values that name the coupling", "program": "dft", "known_error": "In our tests on ten halides of Tl or Pb, HSE06 without spin–orbit coupling missed the measured gap by 0.3 eV on average, either way."}, "notes": ["The change that spin–orbit coupling makes to the gap is from HSE06 made self-consistent with it.", "In our tests on five halides of Tl or Pb, HSE06's gap with the coupling was 0.4 to 1.0 eV narrower than the measured one.", "Coordinates of k are in the reciprocal axes of the conventional cell."], "structure": {"cell": {"a": 9.188, "b": 13.001, "c": 4.603}, "sites": [["Cs", "2a", 0, 0, 0], ["Tl", "2b", 0.5, 0, 0], ["Tl", "4f", 0.25, 0.25, 0.5], ["Cl", "4h", 0.2645, 0, 0.5], ["Cl", "4i", 0, 0.2567, 0]], "relaxed_in": "r²SCAN+rVV10", "starting_structure": "a calculated one from the Alexandria database"}, "values": {"band_gap_eV": 3.65, "gap_type": "direct", "valence_top_at": "zone-boundary point k = (0, 1, 0.5)", "conduction_bottom_at": "zone-boundary point k = (0, 1, 0.5)", "least_direct_gap_eV": 3.65, "band_gap_with_spin_orbit_eV": 3.33, "least_direct_gap_with_spin_orbit_eV": 3.33}, "ground_state": {"method": "r²SCAN+rVV10", "program": "dft", "energy_above_hull_meV_per_atom": 51, "band_gap_eV": 3.1, "band_gap_with_spin_orbit_eV": 2.78, "magnetic_order": "none"}, "notes_on_the_results": {"notes": ["The valence bands are as high at Γ, to within 0.01 eV."]}, "run_times": {"this_property": ["HSE06 single point (8 atoms, 16 k-points): 6 s on 16 vCPUs (AMD EPYC).", "HSE06+SOC single point (8 atoms, 16 k-points): 35 s on 16 vCPUs (Intel Xeon).", "Together these used 11 vCPU-minutes."]}}